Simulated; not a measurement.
{"step": "SiH3CH3* → CH3* + SiH3*", "covered_by": "Si*, 12 in the cell, or 7.6 a nm²", "face": "IrSi(011)", "about": "Part of a network of reactions for the thermal atomic layer deposition of IrSi on itself. The slab was cut from the crystal at rev-vdW-DF2's lattice (a = 5.556, b = 3.295, c = 6.265 Å), and is 7.4 Å thick, with its lowest 50% of atoms held and Si outermost. In rev-vdW-DF2 it had the lowest surface energy, by only 1 to 3%, of 38 endings of 9 low-index faces that aren't polar, each in its smallest cell, at chemical potentials midway between those of the film's equilibria with its two neighbouring solids. In rev-vdW-DF2's tests of this slab with Cl, CO and an adatom, a finer k-mesh than the energies' moved an energy of adsorption by up to 0.03 eV (1.6%), and more held layers by 0.07 eV (4.1%), where the percentages are of those energies' mean size.", "method": "Plane-wave PAW DFT in our DFT code. rev-vdW-DF2 made the structures and vibrations, from starts that learned potentials proposed, and r²SCAN+rVV10, optB88-vdW and RPBE are single points on those structures. optB88-vdW is close kin to rev-vdW-DF2, so their agreement shows little. RPBE has no dispersion, so it binds large fragments too weakly, to the slab and to each other. A star marks what is adsorbed. Energies are electronic, with no zero-point energy unless they say so. PET-MAD ran with D3 dispersion. The slab is Ir48Si48, with its lowest 48 atoms held, in a cell of 1.57 nm² by 27.5 Å, with a dipole correction. Its k-mesh is 2×2 shifted for structures and 2×2 shifted for energies, which are extrapolated from a Gaussian smearing of 0.2 eV. Each energy had a search for lower electronic states. rev-vdW-DF2's also tested for a magnet, and the other methods have spin only where it found one. In a bond or a structure the slab's atoms are marked (s) and the layer's (l), and z is from the slab's highest atom under the layer alone. Atoms count as bonded within 1.22 times the sum of their covalent radii plus 0.1 Å, and hollows of different stacking aren't told apart. Wavenumbers are with the slab held still, so by the reduced mass the stretch of a bond to one of its atoms is too low, by up to about half where that atom is much the lighter. The layer is held still too, so the stretch of a heavy atom's bond to one of its light atoms can be several times too low. The layer serves as the surface. Its atoms stay near their places in the lowest arrangement found in which all touch the slab, and none of the slab's moves by over about 1.8 Å. Each energy is taken against that layer alone. Whatever the equation names is added to the whole layer. Whether such a layer would form, or last at a process's temperature, isn't tested here. Each reactant and product is at its lowest found, in a cell of its own with the whole layer. But SiH3CH3* was sought by landing the free molecule, so a lower form may lie behind a barrier. A path may pass through such a form, and the values still count from the given one.", "the_layer_alone_in_rev-vdW-DF2": {"copies_by_their_bonds": {"Si to 2 Ir and 1 Si": 8, "Si to 2 Ir": 4}, "contacts_of_bonding_length_between_copies": {"Si–Si": 12}}, "search": "The learned potential PET-MAD began 18 scans and 40 guesses with the bonds half made, and refined the lowest. DFT tried 3 of its lowest paths, and a lower one may exist. Moves between sites are taken to be faster than the step.", "known_errors": ["Against 15 barriers of small molecules on Ru, Rh, Ir and NiAl, derived from measurements (three are those of functionals that match molecular beams, one of them RPBE), the mean absolute error was 0.41 eV (46% of the mean size) in rev-vdW-DF2, 0.50 (55%) in r²SCAN+rVV10, 0.35 (39%) in optB88-vdW and 0.16 (18%) in RPBE. On average rev-vdW-DF2 put the 7 from the gas 0.56 eV (77%) too low, the 5 splittings on the surface 0.29 eV (31%) too low and the 3 recombinations 0.28 eV (22%) too high. In rev-vdW-DF2, 29 differences between them of over 0.2 eV (0.87 on average) were 58% off, and 86% had the right sign. So rev-vdW-DF2 missed our pass mark (0.2 eV and 25%, with differences under 50% off and 85% right in sign). RPBE met it. Trends between faces are barely tested. No measured case had a halogen, a precursor or a large ligand, or was on Mo or a silicide.", "That check is of clean faces. Among spectators only two values were checked, water's binding among O on Ru and CO's barrier to burning among O on Rh (with 0.44 of a layer, against the measured 0.5), and the mean absolute error was 0.18 eV (20% of the mean size) in rev-vdW-DF2, 0.33 (37%) in r²SCAN+rVV10, 0.18 (21%) in optB88-vdW and 0.27 (30%) in RPBE. These are too few for a pass.", "A lower arrangement may exist. A fragment that is no step's reactant has seldom had such a start.", "Of 161 random states and tops on covered faces, a search twice as long from another seed found one lower by over 0.1 eV for 29 (18%), by 1.12 eV at most, and only a higher one for 25. It found one for 1 of the 2 that had none.", "In 14 random cases with no spin in the narrower cells, VASP's r²SCAN+rVV10 gave the saddles' heights over their two ends within 0.008 eV of this program's on average (1.0% of their mean size), and 0.04 eV at worst."], "outcome": "The top is a saddle that was converged on DFT's forces, with a negative curvature along its mode. DFT relaxations from its two sides gave the structures before and after it. Those could stop at 0.05 eV/Å, so either may be a shelf and no true minimum.", "top_above_the_reactants_eV": {"covered": {"rev-vdW-DF2": 1.54, "r²SCAN+rVV10": 1.46, "optB88-vdW": 1.6, "RPBE": 1.64, "range": "0.18 eV, 12% of their mean size (0.14 eV without RPBE)"}, "clean": {"rev-vdW-DF2": 1.51, "r²SCAN+rVV10": 1.5, "optB88-vdW": 1.61, "RPBE": 1.75}}, "top_above_the_free_molecule_eV": {"covered": {"rev-vdW-DF2": 1.15, "r²SCAN+rVV10": 1.06, "optB88-vdW": 1.15, "RPBE": 1.85, "range": "0.79 eV, 61% of their mean size (0.09 eV without RPBE)", "signs": "agree"}, "clean": {"rev-vdW-DF2": 1.12, "r²SCAN+rVV10": 1.01, "optB88-vdW": 1.2, "RPBE": 1.89}}, "top_above_the_products_eV": {"covered": {"rev-vdW-DF2": 2.4, "r²SCAN+rVV10": 2.64, "optB88-vdW": 2.45, "RPBE": 2.5, "range": "0.24 eV, 10% of their mean size (0.24 eV without RPBE)"}, "clean": {"rev-vdW-DF2": 3.04, "r²SCAN+rVV10": 3.31, "optB88-vdW": 2.97, "RPBE": 3.05}}, "reaction_energy_eV": {"covered": {"rev-vdW-DF2": -0.86, "r²SCAN+rVV10": -1.18, "optB88-vdW": -0.85, "RPBE": -0.86, "range": "0.33 eV, 35% of their mean size (0.33 eV without RPBE)", "signs": "agree"}, "clean": {"rev-vdW-DF2": -1.53, "r²SCAN+rVV10": -1.81, "optB88-vdW": -1.36, "RPBE": -1.3}}, "rise_of_the_top_from_the_clean_face_eV": {"rev-vdW-DF2": 0.03, "r²SCAN+rVV10": 0.05, "optB88-vdW": -0.05, "RPBE": -0.04, "range": "0.10 eV, of values near zero (0.10 eV without RPBE)", "signs": "differ"}, "rates": {"about": "By transition-state theory, at kT/h over the highest in free energy of the top and the two sides, with no tunnelling, diffusion or count of equivalent paths. Where two fragments meet, a constant is per site, and is to be multiplied by both coverages. The adsorbate's atoms vibrate harmonically on a rigid slab, with imaginary modes and those under 50 cm⁻¹ raised to that, which understates the entropy of what is loosely bound. They leave out the layer's own vibrations and the entropy of its arrangements.", "°C": [200, 300, 400], "forward": {"rev-vdW-DF2_zero_point_change_to_the_top_eV": -0.05, "rev-vdW-DF2_prefactor_over_the_top_at_300_°C_per_s": "6.5e+10", "log10_rate_constant_per_s": {"rev-vdW-DF2": [-5.1, -2.3, -0.4], "r²SCAN+rVV10": [-4.2, -1.6, 0.3], "optB88-vdW": [-5.7, -2.8, -0.8], "RPBE": [-6.1, -3.2, -1.1], "range": [1.9, 1.6, 1.4], "range_without_RPBE": [1.5, 1.2, 1.1]}}, "backward": {"rev-vdW-DF2_zero_point_change_to_the_top_eV": -0.04, "rev-vdW-DF2_prefactor_over_the_top_at_300_°C_per_s": "1.4e+12", "log10_rate_constant_per_s": {"rev-vdW-DF2": [-13.0, -8.6, -5.5], "r²SCAN+rVV10": [-15.5, -10.7, -7.3], "optB88-vdW": [-13.5, -9.0, -5.9], "RPBE": [-14.0, -9.5, -6.3], "range": [2.5, 2.1, 1.8], "range_without_RPBE": [2.5, 2.1, 1.8]}}, "from_the_gas": {"about": "Of an ideal gas that is trapped at every collision, and then either leaves or takes this step, on 15 sites a nm².", "collisions_per_site_and_s_at_10_Pa": [12000.0, 11000.0, 10000.0], "log10_chance_per_collision": {"rev-vdW-DF2": [-16.2, -14.0, -12.4], "r²SCAN+rVV10": [-15.2, -13.2, -11.7], "optB88-vdW": [-16.2, -13.9, -12.4], "RPBE": [-23.6, -20.1, -17.6], "range": [8.4, 6.9, 5.9], "range_without_RPBE": [1.0, 0.8, 0.7]}}}, "in_rev-vdW-DF2": {"apart": {"SiH3CH3*": "no bond to the slab", "CH3*": "C to 1 Si", "SiH3*": "Si to 1 Si"}, "along_the_path": {"before": {"eV_against_the_top_on_the_structures_mesh": -1.52, "parting_C1–Si5_Å": 1.88, "bonded": "no bond to the slab"}, "top": {"eV_against_the_top_on_the_structures_mesh": 0.0, "parting_C1–Si5_Å": 2.11, "bonded": "C to 1 Si; Si to 1 Si"}, "after": {"eV_against_the_top_on_the_structures_mesh": -1.38, "parting_C1–Si5_Å": 3.08, "bonded": "C to 1 Si; Si to 1 Si"}}, "at_the_top": {"bonds_to_the_slab_Å": {"C1–Si(l)": [2.08], "Si5–Si(l)": [2.65]}, "own_bonds_Å": {"C1–H2": 1.1, "C1–H3": 1.1, "C1–H4": 1.14, "C1–Si5": 2.11, "Si5–H6": 1.5, "Si5–H7": 1.49, "Si5–H8": 1.49}, "bader_charge_e": -0.17, "bader_charges_e": {"C1": -0.94, "H2": 0.06, "H3": 0.08, "H4": 0.11, "Si5": 2.46, "H6": -0.64, "H7": -0.65, "H8": -0.65}, "work_function_eV": {"the_layer_alone": 4.72, "with_it": 4.3}, "wavenumbers_cm-1": "267i 83 104 142 213 270 341 379 556 580 629 721 860 912 920 1188 1321 1342 2092 2142 2160 2424 2924 3032", "structure_Å": "C1 0.00 0.00 2.61; H2 -0.62 0.90 2.54; H3 0.45 -0.09 3.62; H4 0.95 0.24 2.03; Si5 -1.28 -1.50 3.38; H6 -2.23 -2.51 2.82; H7 -2.06 -0.49 4.16; H8 -0.30 -2.20 4.26; Si(l) -0.26 -1.22 0.94"}}, "notes": ["SiH3CH3* is taken as it lands from the gas, with no full bond from its Si to the slab. A form with one may be much lower, and may be the one in which it lands on another face.", "The two faces' tops are bound in unlike ways, so their difference includes a change of path.", "In RPBE the reactant lies above the free molecule at this structure, so barriers and rates from that state mean little there."], "doubts": ["Some of these results are doubtful; see the notes after them."], "notes_on_the_results": {"doubts": ["On PET-MAD 8 of 40 starts of SiH3CH3* on the clean face broke up, so it may split as it lands. Its state is only the lowest that stayed whole.", "In rev-vdW-DF2 2 of 5 starts of SiH3* on the clean face didn't stay as they were. The lowest of those became SiH2* + H*, 0.30 eV below the given state, which may be short-lived.", "The top moves an atom of the slab or the layer by 0.97 Å, so it doesn't simply lie on the face as that was cut."]}, "run_times": ["a search for a fragment's layers with the learned potential PET-MAD (132 atoms): 5,184 s on 16 vCPUs (AMD EPYC).", "anneals by molecular dynamics, and relaxations with a learned potential, and not DFT (108 atoms): 85 s on one shared H100.", "relaxations with a learned potential, and not DFT (108 atoms): 2 s on one shared H100.", "rev-vdW-DF2 relaxation of a slab in our DFT code, 5 runs (108 atoms): 117 to 216 s each on 16 vCPUs (AMD EPYC).", "rev-vdW-DF2 single point on a slab in our DFT code, with a search for lower electronic states, 4 runs (108 to 116 atoms): 28 to 1,223 s each on 16 vCPUs (AMD EPYC, Intel Xeon).", "a search for a fragment's poses with the learned potential PET-MAD (116 atoms): 495 s on 16 vCPUs (Intel Xeon).", "a search for a step's saddles with the learned potential PET-MAD (116 atoms): 3,402 s on 16 vCPUs (Intel Xeon).", "rev-vdW-DF2 search for a saddle and its ends in our DFT code, with the learned potential PET-MAD choosing the steps (116 atoms): 4,758 s on 16 vCPUs (Intel Xeon).", "r²SCAN+rVV10 single point on a slab in our DFT code, with a search for lower electronic states, 2 runs (108 to 116 atoms): 169 to 287 s each on 16 vCPUs (AMD EPYC, Intel Xeon).", "optB88-vdW single point on a slab in our DFT code, with a search for lower electronic states, 2 runs (108 to 116 atoms): 82 to 187 s each on 16 vCPUs (Intel Xeon).", "RPBE single point on a slab in our DFT code, with a search for lower electronic states, 2 runs (108 to 116 atoms): 29 s each on 16 vCPUs (AMD EPYC).", "rev-vdW-DF2 force constants of an adsorbate by finite differences in our DFT code, 2 runs (116 atoms): 1,655 to 1,883 s each on 16 vCPUs (Intel Xeon)."]}